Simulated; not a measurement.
{"what": "The passage of one V atom through graphene with a divacancy whose 4 rim atoms are replaced by N and O in turn.", "series": ["Metals through graphene with a divacancy whose 4 rim atoms are replaced by N and O in turn (the metal changes)", "V through openings in graphene (the opening changes)"], "method": "Plane-wave PAW DFT in our DFT code, with a smooth cutoff about 540 eV, Gaussian smearing of 0.05 eV, a dipole correction and a search for lower electronic states at each minimum and top. Structures, and every value that names no other method, are from r²SCAN+rVV10 on a shifted 2×2 k-mesh, at its own lattice constant. The values of HSE06+rVV10, rev-vdW-DF2, RPBE are single points at those structures, and not their own minima or saddles. HSE06's rVV10 has our DFT code's own fitted damping. RPBE has no dispersion. Each value under energies includes the change that r²SCAN+rVV10 gave on a shifted 4×4 k-mesh. The periodic cell is neutral, with one guest, and the sheet free-standing, with no substrate, metal film or field. Energies are static, with no zero-point or thermal terms, and with collinear spin and no spin–orbit coupling.", "search": "The learned potential PET-MAD-S 1.6 proposed the structures: it dropped the atom on up to ten spots of each face (or of one, where they're alike) and put it at 16 random places in the sheet, all within 2.5 Å of the defect's middle. The minima and tops given here were then relaxed in r²SCAN+rVV10, with every atom free and the cell fixed, the tops by a climbing elastic band. The atom was also dropped into the widest channel in r²SCAN+rVV10 itself. The path is the lowest over all those hops, which may be joined through copies by symmetry. Hops that looked far lower than the highest weren't climbed. No path was tried on which the atom stays behind in place of one of the sheet's, so a lower route may exist.", "lab_check": "The barriers are unchecked, as we found no measured one for a metal's passage through a known opening. Against related measurements, mostly on supported sheets or bulk crystals, r²SCAN+rVV10 missed two of our marks. Taking a top under the free atom's energy plus 0.3 eV as passable, it gave 4 of 5 reported outcomes (3 of them inferred with DFT's help), but not the only one that was blocked, Au at bilayer silica. For K on graphene it gave a binding 46% (0.46 eV) stronger, and a height just over 7% lower, than those on graphite, against marks of 25% and 7%. It met our marks on 6 bond lengths in graphene's holes (1.2% off on average; 4 are EXAFS fits of N-doped carbon powders) and on adatoms' sites and magnetism (5 of 6 right, but not Co's site).", "known_errors": "The search can miss a lower path or minimum. A second one, with other random starts and twice the effort, moved 5 of 58 random cases' barriers by over 0.1 eV: one down by 0.4 eV (53%), and four up by 8 to 14%. Another learned potential led DFT to a barrier over 0.1 eV lower in 2 of 27 (by 4 to 5%), and to such a deeper minimum in 1 of 28 (by 7% of its binding). Cells about twice as large moved 10 barriers by 0.05 eV on average (1.5% of their mean, but 45% of the smallest), and their binding energies by up to 7%, though the cases that depend most on the k-mesh weren't among them. In 4 cases VASP, on the same structures, differed by up to 0.02 eV in the barrier (at most 8%) and up to 0.13 eV in the binding energy (29% of that one).", "definitions": "A minimum counts if the guest has pulled none of the sheet's atoms from its place and lies within 3.3 Å of the defect's axis, or else only where no other was found. A landing is the lowest such one that an atom dropped from that side relaxed into, which can lie within the sheet, or at which the proposed paths stopped at over 0.5 Å from the middle on that side, if the way from there has the same top. A barrier is the path's top over that landing, so it leaves out the energy to get away again afterwards. The binding energy is the free atom's and the empty sheet's, less that of the deepest minimum that counts, which needn't lie on the path. A height is over the sheet's middle plane, as that lies about the atom. The solid metal is bcc V.", "empty_sheet": {"cell": "C66O2N2", "unstrained_lattice_constant_A": 2.455, "faces_are_alike": true, "widest_straight_channel_radius_to_the_nuclei_A": 1.89, "buckling_A": 0.01, "cell_moment_muB": {"r²SCAN+rVV10": 0.0, "HSE06+rVV10": 0.0, "rev-vdW-DF2": 0.0, "RPBE": 0.0}, "work_function_of_the_upper_face_eV": 4.34, "about": "This is the lowest form that was found from starts near the plain cut. One whose atoms have hopped to other sites could be lower.", "largest_move_as_the_opening_relaxed_A": 0.11}, "free_atom_moment_muB": {"r²SCAN+rVV10": 5.0, "HSE06+rVV10": 5.0, "rev-vdW-DF2": 5.0, "RPBE": 5.0}, "outcome": "In r²SCAN+rVV10 the opening holds the atom 3.8 eV more tightly than the perfect sheet does, so getting away costs more than passing.", "energies": {"barrier_from_above_eV": {"r²SCAN+rVV10": 0.11, "HSE06+rVV10": 0.08, "rev-vdW-DF2": 0.11, "RPBE": 0.22}, "binding_energy_eV": {"r²SCAN+rVV10": 4.87, "HSE06+rVV10": 4.73, "rev-vdW-DF2": 4.77, "RPBE": 3.76}, "top_over_the_free_atom_eV": {"r²SCAN+rVV10": -4.76, "HSE06+rVV10": -4.65, "rev-vdW-DF2": -4.65, "RPBE": -3.54}, "deepest_minimum_over_the_solid_metal_eV": {"r²SCAN+rVV10": 0.04}, "top_over_the_solid_metal_eV": {"r²SCAN+rVV10": 0.15}, "deepest_minimum_over_an_adatom_on_the_perfect_sheet_eV": {"r²SCAN+rVV10": -3.79, "HSE06+rVV10": -3.97, "rev-vdW-DF2": -3.5, "RPBE": -3.1}, "top_over_an_adatom_on_the_perfect_sheet_eV": {"r²SCAN+rVV10": -3.68, "HSE06+rVV10": -3.89, "rev-vdW-DF2": -3.39, "RPBE": -2.88}}, "agreement": {"barrier_from_above": "The 4 functionals span 0.14 eV (127% of r²SCAN+rVV10's value), and agree on the sign.", "binding_energy": "The 4 functionals span 1.11 eV (23% of r²SCAN+rVV10's value), and agree on the sign.", "top_over_the_free_atom": "The 4 functionals span 1.22 eV (26% of r²SCAN+rVV10's value), and agree on the sign."}, "landing_from_above": {"height_A": 0.58, "nearest_neighbours_A": {"N": [1.97, 1.97], "O": [2.01, 2.01]}, "guest_hirshfeld_moment_muB": 2.76, "guest_bader_charge_e": 1.36, "largest_move_of_a_sheet_atom_A": 0.34, "cell_moment_muB": {"r²SCAN+rVV10": 3.0, "HSE06+rVV10": 3.0, "rev-vdW-DF2": 3.0, "RPBE": 3.0}, "work_function_of_the_upper_face_eV": 3.76}, "top_of_the_path": {"height_A": -0.0, "nearest_neighbours_A": {"N": [1.93, 1.93], "O": [1.97, 1.97]}, "guest_hirshfeld_moment_muB": 2.73, "guest_bader_charge_e": 1.36, "largest_move_of_a_sheet_atom_A": 0.1, "cell_moment_muB": {"r²SCAN+rVV10": 3.0, "HSE06+rVV10": 3.0, "rev-vdW-DF2": 3.0, "RPBE": 3.0}, "work_function_of_the_upper_face_eV": 3.81, "energy_of_bending_the_sheet_alone_eV": 0.64}, "path": {"about": "From above to below, in r²SCAN+rVV10, without the finer mesh. Energies count from the landing from above, and the images' include the smearing's entropy.", "steps": [{"minimum_eV": 0.0, "height_A": 0.58, "nearest_neighbours_A": {"N": [1.97, 1.97], "O": [2.01, 2.01]}}, {"hop": "climbed", "top_eV": 0.12, "images_height_A": [0.58, 0.5, -0.0, -0.49, -0.58], "images_eV": [0.0, 0.03, 0.12, 0.03, 0.0], "images_cell_moment_muB": [3.0, 3.0, 3.0, 3.0, 3.0]}, {"minimum_eV": 0.0, "height_A": -0.58, "nearest_neighbours_A": {"N": [1.97, 1.97], "O": [2.01, 2.01]}}], "crosses_this_far_from_the_axis_A": 0.0}, "structures": {"about": "Cartesian positions in Å, from r²SCAN+rVV10, of the guest and of 24 of the sheet's atoms about its way.", "cell": [[14.728, 0.0, 0.0], [-7.364, 12.755, 0.0], [0.0, 0.0, 14.0]], "empty": ["C -1.78 2.49 0.00", "O -0.57 1.84 0.00", "C -1.82 3.90 0.00", "C 1.82 -3.90 0.00", "O 0.57 -1.84 0.00", "C 1.78 -2.49 0.00", "N 1.84 0.41 0.00", "C 2.99 -0.27 0.00", "C 0.62 2.51 0.00", "C 1.84 1.75 0.00", "C 0.63 3.90 0.00", "C 2.97 -1.73 0.00", "C 4.28 0.38 0.00", "C 3.06 2.50 0.00", "C 4.29 1.79 0.00", "C -4.28 -0.38 0.00", "C -4.29 -1.79 0.00", "C -3.06 -2.50 0.00", "C -2.99 0.27 0.00", "N -1.84 -0.41 0.00", "C -2.97 1.73 0.00", "C -0.63 -3.90 0.00", "C -1.84 -1.75 0.00", "C -0.62 -2.51 0.00"], "landing_from_above": ["V 0.00 0.00 0.72", "C -1.81 2.52 0.14", "O -0.55 1.89 0.30", "C -1.82 3.91 0.06", "C 1.82 -3.91 0.08", "O 0.55 -1.90 0.33", "C 1.81 -2.52 0.16", "N 1.85 0.45 0.21", "C 3.01 -0.29 0.11", "C 0.67 2.57 0.07", "C 1.86 1.82 0.06", "C 0.63 3.95 -0.01", "C 2.98 -1.73 0.12", "C 4.27 0.37 0.02", "C 3.08 2.52 -0.05", "C 4.30 1.79 -0.03", "C -4.27 -0.37 0.02", "C -4.30 -1.79 -0.03", "C -3.08 -2.52 -0.04", "C -3.01 0.29 0.11", "N -1.85 -0.45 0.22", "C -2.98 1.73 0.11", "C -0.63 -3.95 0.00", "C -1.86 -1.82 0.08", "C -0.67 -2.57 0.09"], "top_of_the_path": ["V 0.00 0.00 0.00", "C -1.81 2.52 0.00", "O -0.55 1.89 -0.01", "C -1.82 3.91 0.00", "C 1.82 -3.91 0.01", "O 0.55 -1.89 0.01", "C 1.81 -2.52 0.01", "N 1.88 0.45 0.00", "C 3.03 -0.28 0.00", "C 0.68 2.58 -0.01", "C 1.87 1.83 -0.01", "C 0.64 3.96 -0.01", "C 2.99 -1.73 0.00", "C 4.28 0.37 0.00", "C 3.09 2.53 -0.01", "C 4.31 1.80 0.00", "C -4.28 -0.37 0.00", "C -4.31 -1.80 0.00", "C -3.09 -2.53 0.00", "C -3.03 0.28 0.00", "N -1.88 -0.45 0.01", "C -2.99 1.73 0.00", "C -0.64 -3.96 0.01", "C -1.87 -1.83 0.01", "C -0.68 -2.58 0.01"]}, "run_times": ["relaxation with r²SCAN+rVV10 in our DFT code (2 atoms): 4 s on 8 vCPUs (AMD EPYC).", "starting structures, relaxed by the learned potential PET-MAD-S 1.6 (70 atoms): 54 s on 4 vCPUs (AMD EPYC).", "r²SCAN+rVV10 relaxations in our DFT code, with searches for lower electronic states, 8 runs (70 to 71 atoms): 152 to 1,023 s each on 16 vCPUs (AMD EPYC, Intel Xeon).", "a search for resting places and paths, by the learned potential PET-MAD-S 1.6 (71 atoms): 190 s on 8 vCPUs (AMD EPYC).", "r²SCAN+rVV10 climbing elastic band in our DFT code, with a search for lower electronic states at its top (71 atoms): 439 s on 16 vCPUs (AMD EPYC).", "single points in our DFT code, with searches for lower electronic states, by r²SCAN+rVV10, rev-vdW-DF2, RPBE, 4 runs (1 to 71 atoms): 98 to 492 s each on 16 vCPUs (AMD EPYC, Intel Xeon).", "HSE06+rVV10 single point in our DFT code, started from r²SCAN+rVV10's, with searches for lower electronic states, 2 runs (71 atoms): 32 to 40 s each on one H100.", "single points in our DFT code, with searches for lower electronic states, by r²SCAN+rVV10 (70 atoms): 93 s on 16 vCPUs (AMD EPYC).", "HSE06+rVV10 single point in our DFT code, started from r²SCAN+rVV10's, with searches for lower electronic states, 2 runs (1 to 70 atoms): 18 to 43 s each on one H200.", "r²SCAN+rVV10 relaxation of the solid metal in our DFT code (1 atoms): 16 s on 8 vCPUs (AMD EPYC)."]}